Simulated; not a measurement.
{"material": "amorphous SiO₂/largely crystalline HfO₂ with an oxide layer of 50% Dy and 50% Gd, at 3.6×10¹⁴ cations/cm²", "family": "thinner and thicker dipole layers between amorphous silica and largely crystalline hafnia", "design": {"dopant": "Dy", "codopant": "Gd", "share": 50, "cations": 4}, "added_cations_1e14_per_cm2": {"Dy": 1.81, "Gd": 1.81}, "method": "Learned potentials made this structure. NEP89 quenched the two films, and PET-MAD relaxed them, and then, with every mass set to 25 u, melted the middle of the stack at 5000 K, held it at 3200 K for 4.5 ps, cooled it to 1400 K in 9 ps and then to 100 K, and relaxed it. r²SCAN in VASP at 420 eV (PAW, Γ point, dipole correction) then relaxed it for up to 12 steps, towards 0.12 eV/Å. Atoms tagged 0 stayed where the potentials put them, and those tagged 2 moved as one body. A threshold shift is the vacuum step of a blank, which is the same stack with a layer of HfO₂, less this stack's. The learned potential is poor for open 4f shells, so it melted Y in place of Dy, and only the DFT relaxation tells the two apart. There Dy is trivalent, with its 4f electrons held in the core, so their levels are left out of the gap. The learned potential is poor for open 4f shells, so it melted Y in place of Gd, and only the DFT relaxation tells the two apart. There Gd is trivalent, with its 4f electrons held in the core, so their levels are left out of the gap. Our DFT code has no PAW file of Eu, Gd or Yb with 4f in the core, so VASP calculated these cells. The undoped ones are our DFT code's. The blank's layer has as many cations as this one. What HSE06 adds to the blank is taken from a blank with eight. No cell was tested for whether bonds still join the silica to the hafnia.", "check_against_measurements": "At this dose the method failed its check. With La, Al and Y, mean shifts from the blank were 0.165 V off, where predicting no shift gives 0.166, though the three came out in the measured order. From the stack with no layer, which wasn't the check's zero, they were 0.05 V off. The measured values were interpolated or scaled from other doses, and the other elements and quantities are unchecked at this one. Measured with Dy alone, in other stacks: about −0.25 V from a 1 nm cap, of which an unknown share reached the interface (Van Elshocht et al., Journal of Vacuum Science and Technology B 27, 209, 2009). Measured with Gd alone, in other stacks: about −0.35 V from a cap of unknown dose, though +0.11 V without the gate's silicon overlayer (Caraveo-Frescas et al., Applied Physics Letters, 2012).", "limits": "There is no silicon channel, gate metal or fixed charge, and the layer was put at the interface by hand. The potentials have no explicit long-range electrostatics. PET-MAD's energies favour large dipoles more than r²SCAN's do, so it probably exaggerates differences between layers. The slab's free faces can set its gap. The melt's height is fixed by an assumed volume for each oxide, which the added thickness mostly repeats.", "note": "This is one small glass. Its step scatters from glass to glass by 0.6 to 1.2 V, depending on the layer, so only the mean of many is a prediction. A state's shares are of its weight inside VASP's PAW spheres, and another division would give other shares.", "caution": "Some of these results are doubtful; see the notes after them.", "zero_of_the_shifts": "The blank only adds HfO₂ to HfO₂, which should shift nothing, yet its vacuum step lies 0.21 ± 0.05 V from that of the stack with no layer, for an unknown cause. So the zero of these shifts is unsure by about that much, and those from the blank were mostly more negative than the measured ones.", "threshold_shift_of_all_cells_V": {"mean": -0.305, "standard_error": 0.072, "cells": 127, "mean_from_the_stack_with_no_layer": -0.09}, "r2SCAN": {"vacuum_step_hafnia_less_silica_eV": -0.886, "slab_gap_eV": 4.546, "highest_filled_state_shares": {"O": 0.94, "Si": 0.0, "Hf": 0.06, "Gd": 0.0, "Dy": 0.0}, "lowest_empty_state_shares": {"O": 0.14, "Si": 0.0, "Hf": 0.86, "Gd": 0.0, "Dy": 0.0}, "threshold_shift_V": -0.775, "largest_force_left_eV_per_angstrom": 0.229, "dopants": {"Dy": {"effective_coordination_number": 4.21, "oxygen_bond_angstrom": 2.213, "share_of_its_oxygens_on_Si": 0.5, "share_of_its_oxygens_on_Hf": 0.5}, "Gd": {"effective_coordination_number": 5.65, "oxygen_bond_angstrom": 2.301, "share_of_its_oxygens_on_Si": 0.58, "share_of_its_oxygens_on_Hf": 0.75}}, "Si_O_Si_bridges": 42, "oxygens_on_one_Si": 12, "O_O_bonds": 0}, "structure_from_the_learned_potentials": {"cell_angstrom": [10.5, 10.5, 28.0], "elements": "O Si O O O O Si O O O Si O O O Si O O Si O Si O Si O O O Si O Si Si O Si Si O O O O Si O O O O O Si O O O O O Si Si Si Si O O O O O O O O Si O O Si Si Si O O Si O Si O O Hf O Hf Hf Hf Hf O Hf O Hf Hf O O Hf O Hf O Hf O Hf O O Hf O O O Hf O Hf O O O O O O O O O O Hf O O O O O O O O O O O Hf Hf Hf O Hf O O Hf O O O O Hf O Hf O Hf O O O Gd O Dy Dy O O Gd O O O", "tags": "0101000010011010010001010111010000100011110111101101010110111110100100111122112212211212121122221111122122211221212221111222122111121211122221211111111111", "positions_angstrom": [[2.121, 7.28, 5.323], [5.306, 9.679, 9.406], [10.264, 1.556, 8.058], [6.059, 3.474, 13.653], [2.691, 8.242, 7.813], [8.355, 8.876, 6.878], [4.831, 10.38, 6.207], [0.05, 10.174, 6.098], [5.625, 1.562, 11.923], [6.27, 8.581, 8.446], [0.687, 0.964, 6.835], [0.861, 7.328, 12.505], [1.051, 2.74, 10.327], [10.127, 7.461, 5.694], [1.448, 7.57, 14.02], [0.096, 8.623, 8.11], [5.405, 4.219, 6.473], [5.81, 5.121, 10.248], [1.073, 3.748, 7.663], [0.381, 2.865, 8.818], [3.674, 9.359, 5.629], [8.54, 3.572, 10.431], [3.021, 3.514, 5.8], [2.127, 6.165, 14.461], [0.8, 4.905, 5.339], [6.144, 3.888, 15.236], [7.952, 7.859, 15.334], [5.062, 2.972, 12.455], [0.868, 6.426, 5.907], [4.98, 4.001, 11.155], [1.425, 3.586, 6.088], [3.498, 0.993, 8.43], [4.831, 1.484, 5.733], [4.603, 10.494, 7.799], [6.515, 0.119, 9.929], [6.742, 6.724, 6.716], [9.913, 8.779, 6.648], [4.023, 2.496, 8.032], [3.84, 0.381, 9.862], [1.529, 5.08, 11.256], [7.565, 10.432, 12.371], [7.324, 4.575, 10.154], [6.857, 8.356, 6.96], [3.351, 6.847, 11.762], [1.023, 1.198, 15.141], [9.47, 3.641, 9.118], [5.848, 6.442, 11.16], [1.055, 6.288, 7.526], [1.8, 6.664, 11.377], [9.392, 8.628, 15.255], [1.317, 7.613, 8.416], [8.301, 0.315, 13.773], [0.813, 2.128, 5.685], [0.174, 7.67, 15.071], [2.126, 0.716, 7.577], [3.643, 2.658, 13.188], [1.009, 3.384, 13.192], [6.137, 9.443, 5.964], [7.98, 2.09, 10.774], [1.448, 7.348, 9.967], [4.808, 7.579, 11.675], [9.558, 4.012, 11.635], [2.286, 8.93, 14.02], [5.452, 5.758, 7.086], [6.946, 0.94, 11.242], [3.242, 7.932, 6.295], [4.287, 6.706, 6.48], [4.7, 8.648, 10.472], [4.372, 2.923, 6.489], [5.309, 5.519, 8.693], [0.678, 3.766, 11.636], [0.823, 2.039, 18.687], [8.752, 1.823, 13.698], [7.576, 6.3, 16.726], [2.568, 3.406, 20.656], [4.319, 4.82, 21.141], [4.222, 5.86, 17.29], [9.565, 3.191, 18.45], [4.318, 10.068, 21.155], [6.073, 5.932, 20.861], [5.913, 8.467, 18.573], [9.567, 3.403, 20.66], [0.818, 4.818, 21.141], [2.49, 8.429, 18.573], [4.149, 4.591, 18.965], [2.568, 0.68, 20.859], [9.529, 8.308, 18.599], [4.317, 8.694, 22.627], [0.916, 0.66, 17.18], [7.814, 3.445, 22.614], [4.186, 0.548, 17.25], [4.228, 9.836, 19.005], [9.569, 2.152, 22.243], [2.568, 8.654, 20.671], [4.315, 3.448, 22.612], [0.82, 10.066, 21.155], [9.54, 9.466, 16.732], [2.501, 7.029, 17.07], [4.505, 2.096, 18.588], [0.843, 5.816, 17.394], [4.368, 0.183, 15.241], [7.82, 4.818, 21.145], [0.818, 6.252, 22.672], [8.007, 9.86, 18.928], [4.319, 1.009, 22.672], [6.066, 3.408, 20.657], [6.066, 8.656, 20.672], [0.849, 4.571, 19.002], [8.023, 4.454, 19.0], [0.819, 1.008, 22.673], [0.821, 3.447, 22.612], [0.787, 7.263, 18.891], [2.569, 7.399, 22.251], [7.379, 0.111, 15.122], [7.824, 6.252, 22.675], [9.568, 0.675, 20.864], [6.071, 0.681, 20.861], [9.522, 6.709, 17.208], [2.625, 1.841, 16.966], [7.706, 2.009, 18.505], [0.685, 9.796, 18.903], [9.57, 5.93, 20.857], [9.567, 8.652, 20.67], [4.318, 6.253, 22.671], [6.173, 3.378, 18.496], [7.817, 10.066, 21.157], [6.069, 2.156, 22.242], [9.537, 1.638, 16.847], [2.625, 3.172, 18.523], [10.18, 4.175, 16.733], [2.516, 9.815, 17.086], [2.569, 2.157, 22.241], [6.121, 5.168, 17.61], [2.567, 5.932, 20.856], [4.761, 4.805, 15.434], [6.124, 2.71, 16.399], [7.871, 0.48, 17.214], [7.819, 1.007, 22.677], [9.57, 7.398, 22.251], [0.819, 8.694, 22.627], [6.07, 7.401, 22.252], [6.034, 10.016, 17.21], [7.814, 8.692, 22.628], [7.611, 7.391, 18.557], [5.814, 8.972, 14.954], [2.527, 4.496, 16.894], [10.054, 2.855, 14.878], [2.703, 0.492, 13.956], [4.296, 7.298, 18.82], [9.464, 9.688, 14.03], [2.801, 4.219, 14.569], [5.241, 8.221, 13.068], [7.527, 4.749, 15.407], [5.668, 7.416, 16.616]]}, "structure_after_r2SCAN": {"cell_angstrom": [10.5, 10.5, 28.0], "elements": "O Si O O O O Si O O O Si O O O Si O O Si O Si O Si O O O Si O Si Si O Si Si O O O O Si O O O O O Si O O O O O Si Si Si Si O O O O O O O O Si O O Si Si Si O O Si O Si O O Hf O Hf Hf Hf Hf O Hf O Hf Hf O O Hf O Hf O Hf O Hf O O Hf O O O Hf O Hf O O O O O O O O O O Hf O O O O O O O O O O O Hf Hf Hf O Hf O O Hf O O O O Hf O Hf O Hf O O O Gd O Dy Dy O O Gd O O O", "tags": "0101000010011010010001010111010000100011110111101101010110111110100100111122112212211212121122221111122122211221212221111222122111121211122221211111111111", "positions_angstrom": [[2.121, 7.28, 5.323], [5.284, 9.672, 9.362], [10.264, 1.556, 8.058], [6.286, 3.6, 13.368], [2.691, 8.242, 7.813], [8.355, 8.876, 6.878], [4.831, 10.38, 6.207], [0.05, 10.174, 6.098], [5.648, 1.559, 11.866], [6.27, 8.581, 8.446], [0.687, 0.964, 6.835], [0.908, 7.259, 12.476], [1.06, 2.744, 10.305], [10.127, 7.461, 5.694], [1.653, 7.69, 13.872], [0.096, 8.623, 8.11], [5.405, 4.219, 6.473], [5.862, 5.176, 10.2], [1.073, 3.748, 7.663], [0.381, 2.865, 8.818], [3.674, 9.359, 5.629], [8.554, 3.676, 10.363], [3.021, 3.514, 5.8], [2.127, 6.284, 14.532], [0.8, 4.905, 5.339], [6.33, 4.181, 14.902], [8.256, 8.154, 15.003], [5.16, 3.035, 12.32], [0.868, 6.426, 5.907], [5.058, 3.988, 10.988], [1.425, 3.586, 6.088], [3.498, 0.993, 8.43], [4.831, 1.484, 5.733], [4.603, 10.494, 7.799], [6.487, 0.15, 9.833], [6.742, 6.724, 6.716], [9.913, 8.779, 6.648], [4.023, 2.496, 8.032], [3.808, 0.39, 9.863], [1.498, 5.187, 10.862], [7.68, 10.514, 12.193], [7.408, 4.748, 10.087], [6.857, 8.356, 6.96], [3.371, 6.813, 11.766], [1.241, 1.665, 14.742], [9.494, 3.684, 9.064], [5.86, 6.472, 11.14], [1.055, 6.288, 7.526], [1.836, 6.702, 11.284], [9.666, 8.951, 14.978], [1.317, 7.613, 8.416], [8.712, 0.521, 13.369], [0.813, 2.128, 5.685], [0.475, 7.988, 15.011], [2.126, 0.716, 7.577], [3.746, 2.794, 13.057], [1.14, 3.76, 13.012], [6.137, 9.443, 5.964], [7.893, 2.22, 10.622], [1.502, 7.548, 9.973], [4.802, 7.603, 11.607], [9.592, 4.133, 11.551], [2.479, 9.036, 13.672], [5.452, 5.758, 7.086], [6.954, 1.002, 11.105], [3.242, 7.932, 6.295], [4.287, 6.706, 6.48], [4.618, 8.617, 10.363], [4.372, 2.923, 6.489], [5.309, 5.519, 8.693], [0.723, 3.916, 11.469], [1.148, 2.62, 18.206], [9.322, 1.918, 13.024], [7.858, 6.64, 16.445], [2.847, 3.987, 20.155], [4.598, 5.401, 20.641], [4.504, 6.41, 16.884], [9.93, 3.839, 17.961], [4.597, 10.648, 20.654], [6.352, 6.513, 20.36], [6.183, 9.0, 18.101], [9.846, 3.983, 20.159], [1.097, 5.398, 20.641], [2.788, 9.03, 18.058], [4.475, 5.137, 18.566], [2.847, 1.261, 20.358], [9.806, 8.767, 18.171], [4.596, 9.274, 22.126], [1.193, 1.254, 16.735], [8.094, 4.026, 22.113], [4.521, 1.148, 16.747], [4.512, 10.408, 18.489], [9.848, 2.732, 21.743], [2.847, 9.235, 20.171], [4.594, 4.029, 22.112], [1.098, 10.647, 20.654], [9.781, 9.904, 16.354], [2.905, 7.678, 16.551], [4.732, 2.625, 18.194], [1.183, 6.434, 16.707], [4.633, 0.564, 14.783], [8.099, 5.399, 20.644], [1.097, 6.833, 22.172], [8.27, 10.375, 18.488], [4.598, 1.59, 22.171], [6.345, 3.989, 20.157], [6.345, 9.236, 20.171], [1.049, 5.159, 18.507], [8.324, 5.061, 18.407], [1.098, 1.589, 22.172], [1.1, 4.027, 22.111], [1.128, 7.853, 18.276], [2.848, 7.98, 21.75], [7.85, 0.554, 14.765], [8.103, 6.833, 22.174], [9.847, 1.256, 20.363], [6.35, 1.261, 20.36], [9.75, 7.055, 16.951], [2.964, 2.519, 16.4], [7.993, 2.555, 18.112], [0.978, 10.37, 18.43], [9.849, 6.511, 20.356], [9.846, 9.232, 20.169], [4.598, 6.834, 22.17], [6.423, 3.823, 18.085], [8.096, 10.646, 20.656], [6.348, 2.737, 21.741], [9.785, 2.185, 16.429], [2.921, 3.738, 18.12], [10.643, 4.657, 16.161], [2.8, 10.475, 16.593], [2.848, 2.737, 21.74], [6.331, 5.535, 17.101], [2.846, 6.513, 20.356], [4.936, 5.064, 15.032], [6.283, 2.954, 16.05], [8.145, 1.015, 16.838], [8.098, 1.588, 22.176], [9.849, 7.979, 21.75], [1.098, 9.274, 22.126], [6.349, 7.982, 21.752], [6.321, 10.549, 16.748], [8.093, 9.273, 22.127], [7.857, 7.907, 18.127], [6.154, 9.416, 14.53], [2.856, 5.121, 16.676], [9.973, 3.345, 14.414], [2.832, 0.638, 13.653], [4.576, 7.846, 18.396], [9.811, 9.837, 13.632], [2.833, 4.167, 14.59], [5.305, 8.337, 12.915], [7.796, 4.945, 15.072], [5.986, 7.862, 16.228]]}, "notes_on_the_results": {"known_limit": "Where our DFT code holds a lanthanide's 4f shell in the core, it uses pslibrary's PAW files with an added f projector. That projector was set by agreement with VASP, so a repeat in VASP isn't wholly independent. "}, "run_times": ["melt and quench of 2 cells with the learned potential PET-MAD, 64 runs (154 atoms): 1,922 to 4,210 s each on 4 vCPUs (AMD EPYC, Intel Xeon).", "r²SCAN relaxation in VASP, 128 runs (154 atoms): 624 to 10,352 s each on 16 vCPUs (AMD EPYC, Intel Xeon).", "HSE06 single point in VASP, 4 runs (154 atoms): 999 to 1,909 s each on 16 vCPUs (AMD EPYC, Intel Xeon)."]}